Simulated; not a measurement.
{"defect": "interstitial H", "place": "4.0 Å into the amorphous HfO₂ from interface 1, amorphous HfO₂ under amorphous SiO₂", "stack": "amorphous HfO₂ on amorphous SiO₂", "series": ["interstitial H in a stack of amorphous HfO₂ on amorphous SiO₂, by its depth at interface 1, amorphous HfO₂ under amorphous SiO₂"], "model": "The clean cell has 225 atoms and is 11.0 × 11.0 Å in the plane. It repeats 12 Å of amorphous HfO₂ and 12 Å of amorphous SiO₂, with no vacuum. The periodic stack has 12 Å of amorphous HfO₂ and 12 Å of amorphous SiO₂, with two abrupt interfaces and no hydrogen. Both glasses were melted and quenched together, with walls to keep their cations from mixing, on the learned potential NEP89, and then annealed on the learned potential PET-MAD, while a restraint kept the layers from polarising along the normal. This one was chosen from 12 that r²SCAN relaxed, by their energies, gaps, built-in fields and odd coordinations. r²SCAN aged it by keeping whichever of 441 local disturbances lowered it, and relaxed its atoms and its period at a fixed area. It is one model of many possible local structures.", "method": "Plane-wave PAW DFT in our DFT code, with waves that fade out about a cutoff of 510 eV and end at 561, the one k-point (¼, ¼, ¼) and 0.01 eV of Gaussian smearing. The meta-GGA r²SCAN and the screened hybrid HSE06 each relaxed all the atoms, at a fixed lattice. The learned potential PET-MAD, which knows no charge, relaxed 74 starts near this site and proposed 29 forms. Rough neutral single points, and then the relaxed states' orbitals, suggested which charges could be stable with the Fermi level between about -0.2 and 5.8 eV on HSE06's scale below. No charge past ±4 was tried, nor past ±2 in a cell that differs from the clean one only by an O atom or an added H. r²SCAN relaxed the likeliest forms, and some that were built by rule, with the charge +2, +1, 0 or −1. In each charge that it held, it also relaxed any new form among the lowest two that another learned potential found from those forms and 32 or more distortions. That search had two rounds, whose starts and forms are counted together, repeats included. The second had more and other distortions, and handed up to twice as many forms to r²SCAN. HSE06 relaxed the lowest of them and further starts, with the charge +2, +1, 0 or −1. Each charge's lowest state was then solved again, in every functional, with a free spin and a search for lower electronic states. A charge counts only if it stays at the defect. Its periodic images are removed by this study's own solution of Komsa and Pasquarello's model, with a Gaussian charge and a fitted dipole between layers of calculated permittivity, lined up at the far atoms. As a check, HSE06 relaxed each state again in a cell of twice the area, without that search. A layer's band edges are calculated apart, in the same functional on a k-mesh, and lined up by the potential at its inner atoms. They are the bulk material's, and lack a thin layer's confinement, though a monolayer's are those of the lone sheet. A crystal's have r²SCAN's shift from spin–orbit coupling, which nothing else has, and a glass's lie in the tails of its bands. No energy has vibrations or temperature.", "known_errors": "Against 10 measured levels of dangling bonds at Si and SiC under SiO₂, HSE06 was 0.58 eV off on average (28% of the gap). That failed our check, as it did no better between like cases than predicting no change. On Si its +1/0 levels were on average 0.31 eV too low (28%), and its 0/−1 levels 0.13 eV too high (12%). On SiC those of a C adatom over a second-layer C, which may not be the measured centre, were 2.01 eV too high (62%). Against 46 measured levels of main-group defects in bulk crystals, placed in the middle of such stacks' channels, HSE06 gave a value for 43, and was 0.13 eV off on average (7% of the gap). That missed our marks, but beat predicting no change between like cases. Against 24 measured levels of transition metals placed likewise, HSE06 was 0.18 eV off on average (13% of the gap). That passed our check. Against 9 measured levels in insulators, which are less surely assigned, HSE06 gave a value for 7, and was 0.54 eV off on average (8% of the insulator's calculated gap), mostly too low. That missed our marks, but beat predicting no change between like cases. Against 36 measured valence offsets at insulators, HSE06 was 0.73 eV off on average (36% of their size), mostly too low. That missed our marks, but beat predicting no change between like cases. HSE06's isotropic hyperfine couplings were a median of 22% from 9 measured ones. That missed our marks, but beat predicting no change between like cases. This stack's HSE06 barrier for holes from amorphous HfO₂ into amorphous SiO₂, as a mean over its interfaces, is 0.37 eV (36%) under the median of 2 laboratories' measurements. A 4×4 k-mesh moved r²SCAN's formation energies of seven defects by up to 0.03 eV (about 1%) in a stack on Si that is 12 Å wide, and a Si vacancy's by 0.18 eV (about 5%) in one of 11 Å. The search for forms had one round unless the method says two, and it can miss a lower one, above all in a glass. After one round, a harder search put some charge over 0.1 eV lower in r²SCAN in 18 of 70 random defects, by 0.55 eV on average (19% of those formation energies) and up to 1.3. After two, a third round did so in 8 of 50 others, by 0.47 eV on average (23% of those formation energies) and up to 1.0. A state with fewer than two unpaired electrons had our DFT code's light search for lower electronic states, and its standard one lowered none of 180 such states. In 139 defects, VASP's r²SCAN levels on the same structures differed by 0.02 eV on average (0.8% of the first layer's HSE06 gap).", "notes": ["In charge 0 the atoms ended in different forms in HSE06 and r²SCAN, so part of their difference is one of structure.", "In HSE06's charge 0 the H is no atom or hydride, but still a proton on an anion, and each electron beyond charge +1 lies on the stack's own atoms beside it.", "A cell of twice the area moves HSE06's energy of charge +2 by +0.17 eV, so the values aren't converged to better than that.", "A level within about 1 eV of an edge of amorphous HfO₂ may be that of a carrier which the glass traps by itself, beside the defect.", "In charge −1 it lies 2.4 Å into the amorphous HfO₂ from interface 1, amorphous HfO₂ under amorphous SiO₂.", "In the cell of twice the area, the stack rearranged far from the defect in charge +1, so that gives no check."], "conventions": "Edges, levels and orbitals count from each functional's own valence edge of amorphous HfO₂, where that layer comes nearest to the defect. A formation energy has the Fermi level there, and exchanges atoms with H₂ molecules. Atoms keep their numbers in the clean stack. The near atoms' places count from the defect's centre, with z across the layers. Each is at its periodic image nearest that, so a bond may cross the cell's edge. An IAO charge is an atom's charge in our DFT code's intrinsic atomic orbitals. A distortion includes any shift of whole layers against each other, which so small a cell can exaggerate.", "band_edges_eV": {"HSE06": {"amorphous HfO₂": {"valence": 0.0, "conduction": 5.55}, "amorphous SiO₂": {"valence": -0.77, "conduction": 6.71}}, "HISS": {"amorphous HfO₂": {"valence": 0.0, "conduction": 6.36}, "amorphous SiO₂": {"valence": -0.87, "conduction": 7.67}}, "TASK": {"amorphous HfO₂": {"valence": 0.0, "conduction": 5.32}, "amorphous SiO₂": {"valence": -0.78, "conduction": 7.72}}, "r²SCAN": {"amorphous HfO₂": {"valence": 0.0, "conduction": 4.44}, "amorphous SiO₂": {"valence": -0.69, "conduction": 5.68}}}, "lowest held charges as the Fermi level rises through the gap of amorphous HfO₂": {"HSE06": ["+2 (with carriers in a trap beside the site)", "+1", "−1"], "HISS": ["+2 (with carriers in a trap beside the site)", "+1", "−1"], "TASK": ["+1", "−1"], "r²SCAN": ["+1", "−1"]}, "U = E(q+1) + E(q−1) − 2E(q), in eV, by q": {"0": {"HSE06": -3.1, "HISS": -3.26, "TASK": -3.61, "r²SCAN": -3.35}}, "agreement_of_the_functionals": {"formation_energies_of_one_sign": "4 of 4"}, "run_times": ["r²SCAN relaxation in our DFT code (225 atoms): 109 s on 16 vCPUs (AMD EPYC).", "search of the defect's forms with the learned potential PET-MAD, 2 runs (226 atoms): 348 to 364 s each on 16 vCPUs (Intel Xeon).", "r²SCAN single point with a search for lower states in our DFT code (225 atoms): 203 s on 16 vCPUs (AMD EPYC).", "r²SCAN rough single points on the proposed forms in our DFT code, 7 runs (226 atoms): 129 to 364 s each on 16 vCPUs (AMD EPYC, AMD EPYC 9755, Intel Xeon, Intel Xeon 6975P-C).", "r²SCAN relaxation in our DFT code, 32 runs (225 to 226 atoms): 14 to 39 s each on one H100.", "relaxations with a learned potential, and not DFT, 8 runs (226 atoms): 7 to 24 s each on one shared H100.", "r²SCAN single point with a search for lower states in our DFT code, 7 runs (226 atoms): 15 s each on one H100.", "HSE06 relaxation in our DFT code (225 atoms): 633 s on 16 vCPUs (AMD EPYC).", "HSE06 single point with a search for lower states in our DFT code (225 atoms): 48 s on one H200.", "HSE06 relaxation in our DFT code, 9 runs (226 to 451 atoms): 22 to 192 s each on one H100.", "HSE06 single point with a search for lower states in our DFT code, 7 runs (226 atoms): 47 to 49 s each on one H100.", "HISS single point with a search for lower states in our DFT code, 4 runs (226 atoms): 63 to 66 s each on one H100.", "HISS single point with a search for lower states in our DFT code (225 atoms): 75 s on one H200.", "TASK single point with a search for lower states in our DFT code, 4 runs (226 atoms): 15 to 16 s each on one H100.", "TASK single point with a search for lower states in our DFT code (225 atoms): 191 s on 16 vCPUs (AMD EPYC)."]}